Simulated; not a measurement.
{"formula": "Ni3PdO6", "space_group": "R3", "property": "refractive index and optical absorption", "method": {"name": "r²SCAN+U by independent particles, moved to HSE06's gap, without excitons, local fields, phonons or spin–orbit coupling", "program": "dft", "known_error": "We have no test on magnets, and in our tests on 54 other crystals with direct gaps over 1.2 eV, it missed the refractive index measured below the gap by 3% on average."}, "notes": ["HSE06 can hold up moments and open a false gap in a compound that is really a metal, as many with one d electron or a mixed valence are.", "The onsets share the error of HSE06's gap. In our tests on 44 magnetic insulators of 3d metals, HSE06 missed the measured gap, mostly an edge of absorption, by 0.7 eV on average, and was usually too wide.", "Coordinates of k are in the reciprocal axes of the conventional cell.", "The remaining notes are on the crystal's structure and ground state.", "In our tests on oxides of divalent Mn or Ni, the gap in r²SCAN with a U was mostly too narrow, by up to 1.8 eV.", "r²SCAN+U can choose the wrong magnetic order, or give one to a crystal that really has none."], "caution": "Some of these results are doubtful; see the notes after them.", "values": {"refractive_index_at_long_wavelengths": 3.33, "electronic_permittivity": 11.1, "refractive_index_at_589_nm": 3.83, "refractive_index_at_589_nm_by_polarisation": {"across c": 3.82, "along c": 3.85}, "birefringence_at_long_wavelengths": 0.034, "birefringence_at_589_nm": 0.035, "abbe_number": null, "onset_of_direct_absorption_at_1_per_μm_eV": 1.69, "onset_above_band_gap_eV": 0.04, "onset_of_direct_absorption_at_10_per_μm_eV": 1.76, "direct_absorption_at_589_nm_per_μm": 39, "efficiency_of_an_ideal_solar_cell_0.5_μm_thick_by_direct_absorption_percent": 28.3}, "structure": {"cell": {"a": 4.979, "c": 13.544}, "sites": [["Ni", "3a", 0, 0, 0], ["Ni", "3a", 0, 0, 0.1977], ["Ni", "3a", 0, 0, 0.4869], ["Pd", "3a", 0, 0, 0.6855], ["O", "9b", 0.0015, 0.2972, 0.0887], ["O", "9b", 0.0224, 0.6983, 0.5941]], "relaxed_in": "r²SCAN+U (U = 2.4 eV on Ni)", "starting_structure": "a calculated one from the Alexandria database"}, "ground_state": {"method": "r²SCAN+U", "program": "dft", "energy_above_hull_meV_per_atom": 27, "magnetic_order": "ferromagnetic"}, "notes_on_the_results": {"notes": ["Every transition is moved up by 1.28 eV, which makes the least direct gap 1.69 eV, as in HSE06. The band gap in HSE06 is 1.66 eV, and without phonons nothing is absorbed between the two.", "The transition across r²SCAN+U's least direct gap, at a point near k = (0.39, −0.14, 0.8), is weak: its Kane energy 2|p|²/m is 0.22 eV, as a mean over polarisations (0.27 across c and 0.13 along c). No transition at that point up to 3.0 eV higher has a mean Kane energy of 1 eV. But absorption is strong just above that gap, so the transition across the least direct gap doesn't describe the edge.", "Up to 9 eV, the mean ε₂, smoothed, has peaks of 14 at 2.1 eV, 12 at 2.6 eV and 12 at 4.0 eV.", "Light of 589 nm lies above the direct gap, so the index there is the real part of a complex one, which we haven't tested and which can change fast with the wavelength. The mean index doesn't rise from 656 nm to 486, where it is 4.61 and 3.61, so it has no Abbe number.", "Sunlight (AM1.5G) offers 23.8 mA/cm² above the band gap of 1.66 eV, of which a film 500 nm thick on a mirror, with no reflection at its front, absorbs 22.7. With only the radiative loss of a perfect absorber with that gap, a film's efficiency would be 28.3%. That is as uncertain as the absorption near the edge.", "The shift exceeds the gap that it corrects, so the strength of the absorption near the edge is uncertain. Where that absorption is strong, the index is uncertain too, even at long wavelengths. In a magnet one shift for all transitions is crude, and those within an ion's own shell, which colour many such crystals, are missing.", "The remaining notes are on the crystal's structure and ground state.", "The gap depends on the magnetic order: on the k-points of the final runs in r²SCAN+U, an order with opposed spins at +1.2 meV per Ni has a gap about 0.3 eV wider than the given order's."]}, "run_times": {"this_property": ["HSE06 single point with band energies (10 atoms, 81 k-points, bands at 6 k-points, spin-polarised): 38 s on 16 vCPUs (AMD EPYC).", "r²SCAN+U single point with independent-particle optics, 2 runs (10 atoms, 8×8×8 k-mesh, spin-polarised): 56 s (1 k-point for the optics, 32 empty bands) and 4.5 min (45 empty bands) on 16 vCPUs (AMD EPYC).", "Together these used 98 vCPU-minutes."]}}